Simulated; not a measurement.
{"material": "amorphous Dy₀.₉Al₀.₁O₀.₉₁N₀.₃₉ on GaN", "family": "amorphous insulators on GaN and silicon carbide", "design": {"channel": "GaN", "host": "Dy", "guest": "Al", "share": 0.1, "nitrogen": 0.3}, "what": "one cell of amorphous Dy₀.₉Al₀.₁O₀.₉₁N₀.₃₉", "formula": "Al4Dy39N17O39", "method": "Quenched from the melt with the learned potential PET-MAD, which also gave the vibrations, and relaxed with its cell in r²SCAN (our DFT code). The gap with vibrations is from one snapshot, so its difference from the gap at rest is noisy. A gap is at Γ. It passes over one filled level for every 20 anions, and up to as many empty ones that are spread over fewer than ten atoms. The optical permittivity is from r²SCAN in VASP.", "check_against_measurements": {"summary": "Barriers for holes were compared with 18 photoemission values from three groups, mostly of simple oxides on GaN. A change of insulator within one group's values was 0.63 eV off, against 1.03 eV for predicting no change, but among the metal oxides alone it was hardly better than predicting no change. Barriers for electrons failed the same check (1.6 eV off, no better than no change), and oxynitrides, the interface's own dipole and the other properties are unchecked.", "properties": {"barrier for holes": {"bar": "missed, with an error in a change of 0.63 eV, where 0.5 was allowed and predicting no change gives 1.03", "least_change_taken_as_resolved": "0.65 eV"}}, "failed": {"barrier for electrons": "an error in a change of 1.63 eV, against a bar of 0.50 and 1.60 for predicting no change"}}, "known_limit": "Against 12 measured cases on GaN and SiC, ten of this method's conduction edges were within about 0.8 eV, as often high as low. MgO's was about 3 eV too low, and that of an oxide of Al and Ti 1.5 eV too high. So a change in the barrier for electrons between insulators was no better than predicting none. Where our DFT code holds a lanthanide's 4f shell in the core, it uses pslibrary's PAW files with an added f projector. That projector was set by agreement with VASP, so a repeat in VASP isn't wholly independent.", "caveats": ["The learned potential treated Dy as Y. DFT has Dy with its 4f shell in the core, so the edges leave out any 4f levels.", "By our own rule, a cell is partly crystallised if its cations' strongest Bragg peak is over half a perfect crystal's. Glassy ones have 0.15 to 0.4 of it, and some lie between.", "The hybrid's gaps of these glasses can miss those of real films by about 2 eV either way. Silica's is 9.9 eV against a measured 8.9 (Afanas'ev and Stesmans, 2000), and MgO's barriers on GaN are 2.3 eV for holes and 0.1 for electrons, against a measured 1.2 and 2.8 (Supardan and colleagues, 2019)."], "quench_ps": 13.8, "partly_crystallised": false, "density_g_cm3": 8.023, "optical_permittivity_zz": 4.683, "gap_ev": {"r2scan": 2.507, "hse06": 3.23, "dielectric_dependent_pbe0": 3.677, "dielectric_dependent_pbe0_with_vibrations": 3.46}, "cations": {"Al": {"anions_around": 4.0, "median_bond_angstrom": 1.816}, "Dy": {"anions_around": 5.795, "median_bond_angstrom": 2.298}}, "largest_force_left_ev_angstrom": 0.026, "structure_from_learned_potential": {"lattice_angstrom": [[11.541, 0.0, 0.0], [0.0, 11.541, 0.0], [0.0, 0.0, 11.541]], "sites_fractional": [["O", 0.051, 0.16, 0.3025], ["Dy", 0.4309, 0.8503, 0.6441], ["Dy", 0.5515, 0.162, 0.124], ["O", 0.5928, 0.3296, 0.0403], ["N", 0.2838, 0.1904, 0.7279], ["Dy", 0.5062, 0.6657, 0.4291], ["O", 0.9814, 0.1741, 0.9427], ["Dy", 0.2019, 0.1168, 0.5798], ["Dy", 0.1831, 0.1392, 0.9049], ["N", 0.3634, 0.6885, 0.5482], ["Dy", 0.4501, 0.3755, 0.4385], ["O", 0.6341, 0.0757, 0.4413], ["O", 0.9187, 0.626, 0.3157], ["O", 0.5401, 0.9855, 0.7206], ["N", 0.0402, 0.9566, 0.777], ["Dy", 0.7808, 0.3359, 0.1277], ["O", 0.2681, 0.3292, 0.1898], ["O", 0.146, 0.0652, 0.0806], ["Dy", 0.7221, 0.9208, 0.0928], ["O", 0.7976, 0.9682, 0.9034], ["O", 0.9659, 0.3636, 0.1389], ["Dy", 0.898, 0.0905, 0.7833], ["O", 0.4477, 0.0827, 0.2549], ["O", 0.4396, 0.3936, 0.7812], ["Dy", 0.9399, 0.8382, 0.929], ["O", 0.4945, 0.2361, 0.5788], ["O", 0.2459, 0.8213, 0.7039], ["N", 0.9373, 0.9099, 0.1151], ["Dy", 0.3097, 0.39, 0.015], ["Dy", 0.9137, 0.3487, 0.6235], ["Dy", 0.6413, 0.3548, 0.8513], ["Dy", 0.1453, 0.3294, 0.3469], ["N", 0.1775, 0.535, 0.052], ["O", 0.1774, 0.3288, 0.8996], ["O", 0.4376, 0.5502, 0.0541], ["O", 0.6427, 0.8565, 0.2676], ["O", 0.265, 0.9513, 0.2597], ["Dy", 0.7885, 0.6053, 0.906], ["O", 0.7792, 0.2536, 0.7378], ["O", 0.6487, 0.5369, 0.7847], ["N", 0.7927, 0.9914, 0.6443], ["Dy", 0.659, 0.1387, 0.6359], ["Al", 0.6941, 0.1878, 0.3438], ["O", 0.6852, 0.7471, 0.9865], ["Dy", 0.9499, 0.8069, 0.2791], ["Dy", 0.18, 0.8756, 0.1016], ["Dy", 0.9532, 0.8511, 0.6281], ["O", 0.1065, 0.7226, 0.5427], ["Dy", 0.2427, 0.8254, 0.4048], ["Dy", 0.1802, 0.3904, 0.7078], ["O", 0.7227, 0.4869, 0.2194], ["Dy", 0.5449, 0.4564, 0.1803], ["O", 0.28, 0.9713, 0.8904], ["N", 0.5438, 0.9753, 0.0411], ["Dy", 0.0152, 0.5473, 0.1635], ["Dy", 0.7321, 0.436, 0.4061], ["O", 0.1323, 0.7537, 0.2474], ["N", 0.9148, 0.9091, 0.4368], ["N", 0.5772, 0.2996, 0.3121], ["N", 0.6192, 0.7748, 0.5619], ["Dy", 0.1193, 0.605, 0.8871], ["Dy", 0.0268, 0.5705, 0.4601], ["O", 0.084, 0.3964, 0.5243], ["Dy", 0.724, 0.6192, 0.6278], ["N", 0.7998, 0.2557, 0.4497], ["Al", 0.1771, 0.8876, 0.8175], ["O", 0.384, 0.7535, 0.3129], ["Dy", 0.4922, 0.7216, 0.9773], ["Dy", 0.6934, 0.8736, 0.7679], ["Dy", 0.7131, 0.9018, 0.4495], ["Al", 0.428, 0.2536, 0.7193], ["Dy", 0.2688, 0.139, 0.204], ["Dy", 0.4523, 0.5657, 0.7033], ["N", 0.8417, 0.7363, 0.7562], ["O", 0.3501, 0.7832, 0.0856], ["N", 0.2869, 0.2243, 0.4314], ["Dy", 0.9903, 0.3614, 0.9386], ["Dy", 0.9311, 0.1087, 0.4468], ["O", 0.1291, 0.792, 0.928], ["N", 0.5825, 0.5054, 0.52], ["Dy", 0.9644, 0.1032, 0.1318], ["N", 0.7507, 0.1396, 0.1904], ["N", 0.2486, 0.5657, 0.7372], ["O", 0.5469, 0.1951, 0.8033], ["O", 0.4837, 0.7373, 0.7954], ["Al", 0.2303, 0.6845, 0.6348], ["Dy", 0.2903, 0.6129, 0.1987], ["O", 0.95, 0.6403, 0.9962], ["O", 0.1399, 0.5188, 0.3132], ["O", 0.013, 0.1693, 0.6083], ["Dy", 0.4554, 0.8969, 0.2076], ["O", 0.3634, 0.1794, 0.0175], ["O", 0.7987, 0.4133, 0.954], ["Dy", 0.4517, 0.0473, 0.888], ["Dy", 0.4396, 0.1041, 0.4395], ["O", 0.3274, 0.9694, 0.5162], ["N", 0.0054, 0.445, 0.7688], ["O", 0.8542, 0.5123, 0.5357], ["O", 0.4255, 0.5191, 0.3108]]}, "structure_after_r2scan": {"lattice_angstrom": [[11.462, -0.225, 0.156], [-0.225, 11.743, 0.245], [0.156, 0.245, 11.248]], "sites_fractional": [["O", 0.0501, 0.1572, 0.3075], ["Dy", 0.4425, 0.8544, 0.6378], ["Dy", 0.549, 0.163, 0.1197], ["O", 0.5927, 0.3347, 0.0343], ["N", 0.2952, 0.1626, 0.7332], ["Dy", 0.5187, 0.6788, 0.4146], ["O", 0.9841, 0.1711, 0.9464], ["Dy", 0.1944, 0.0988, 0.5928], ["Dy", 0.1845, 0.1369, 0.9123], ["N", 0.3744, 0.6917, 0.552], ["Dy", 0.4638, 0.3869, 0.4536], ["O", 0.6361, 0.0764, 0.4419], ["O", 0.9053, 0.6049, 0.3299], ["O", 0.5475, 0.9939, 0.7219], ["N", 0.0559, 0.9643, 0.7571], ["Dy", 0.7764, 0.3349, 0.1327], ["O", 0.2621, 0.3277, 0.1946], ["O", 0.1374, 0.06, 0.0907], ["Dy", 0.7158, 0.9239, 0.092], ["O", 0.7975, 0.9635, 0.9002], ["O", 0.9612, 0.3615, 0.1513], ["Dy", 0.9062, 0.0877, 0.7821], ["O", 0.441, 0.0823, 0.2547], ["O", 0.3971, 0.3955, 0.659], ["Dy", 0.9308, 0.83, 0.9369], ["O", 0.5105, 0.2288, 0.5645], ["O", 0.2619, 0.8193, 0.7173], ["N", 0.9221, 0.9062, 0.12], ["Dy", 0.301, 0.3958, 0.0208], ["Dy", 0.9228, 0.3517, 0.6308], ["Dy", 0.6643, 0.349, 0.8487], ["Dy", 0.1429, 0.325, 0.3552], ["N", 0.1615, 0.5236, 0.0433], ["O", 0.1886, 0.3219, 0.8933], ["O", 0.4301, 0.5509, 0.0521], ["O", 0.6247, 0.8466, 0.2754], ["O", 0.2608, 0.9456, 0.256], ["Dy", 0.7759, 0.6029, 0.923], ["O", 0.7875, 0.2441, 0.7432], ["O", 0.6435, 0.5265, 0.787], ["N", 0.8029, 0.9949, 0.6353], ["Dy", 0.6646, 0.1384, 0.634], ["Al", 0.6956, 0.1952, 0.3467], ["O", 0.6792, 0.7505, 0.9923], ["Dy", 0.938, 0.7912, 0.2798], ["Dy", 0.1772, 0.876, 0.0975], ["Dy", 0.9534, 0.8512, 0.6275], ["O", 0.1137, 0.7223, 0.556], ["Dy", 0.2368, 0.8241, 0.4066], ["Dy", 0.1941, 0.3971, 0.7046], ["O", 0.7269, 0.5002, 0.1957], ["Dy", 0.5461, 0.4559, 0.1779], ["O", 0.2725, 0.9657, 0.9116], ["N", 0.5415, 0.9852, 0.0369], ["Dy", 0.0053, 0.5413, 0.1674], ["Dy", 0.7545, 0.4545, 0.3953], ["O", 0.1204, 0.7483, 0.2527], ["N", 0.919, 0.8996, 0.4318], ["N", 0.5878, 0.3072, 0.3076], ["N", 0.6267, 0.7784, 0.5616], ["Dy", 0.1071, 0.6062, 0.8794], ["Dy", 0.0368, 0.5729, 0.4664], ["O", 0.0935, 0.4057, 0.5301], ["Dy", 0.7286, 0.6204, 0.6272], ["N", 0.8071, 0.2627, 0.448], ["Al", 0.1802, 0.8897, 0.8182], ["O", 0.3735, 0.7484, 0.3125], ["Dy", 0.4865, 0.7225, 0.9774], ["Dy", 0.6906, 0.8693, 0.77], ["Dy", 0.7166, 0.9096, 0.4461], ["Al", 0.4242, 0.2511, 0.6936], ["Dy", 0.2591, 0.1363, 0.2131], ["Dy", 0.4521, 0.5739, 0.6953], ["N", 0.8378, 0.7349, 0.7646], ["O", 0.3434, 0.781, 0.0847], ["N", 0.2795, 0.2149, 0.4374], ["Dy", 0.0038, 0.3574, 0.9487], ["Dy", 0.9248, 0.1099, 0.4596], ["O", 0.116, 0.7916, 0.9269], ["N", 0.6026, 0.5214, 0.5019], ["Dy", 0.9571, 0.0978, 0.1412], ["N", 0.7472, 0.138, 0.1912], ["N", 0.2576, 0.5711, 0.7519], ["O", 0.5345, 0.2199, 0.7976], ["O", 0.5019, 0.7437, 0.7914], ["Al", 0.2402, 0.6898, 0.6446], ["Dy", 0.288, 0.6105, 0.2033], ["O", 0.9363, 0.6442, 0.0084], ["O", 0.1382, 0.5176, 0.3114], ["O", 0.0156, 0.178, 0.6096], ["Dy", 0.446, 0.9001, 0.2048], ["O", 0.3571, 0.178, 0.0224], ["O", 0.8113, 0.4095, 0.9536], ["Dy", 0.4431, 0.0572, 0.8811], ["Dy", 0.436, 0.1086, 0.4404], ["O", 0.3264, 0.9631, 0.5137], ["N", 0.0164, 0.4493, 0.775], ["O", 0.8612, 0.5114, 0.5493], ["O", 0.4271, 0.5225, 0.3118]]}, "run_times": ["r²SCAN and HSE06 on the channel's crystal in our DFT code (4 atoms): 11 s on 16 vCPUs (Intel Xeon).", "melt, quench and vibrations of the glass with PET-MAD, 6 runs (99 atoms): 1,153 to 1,555 s each on 4 vCPUs (AMD EPYC).", "r²SCAN relaxation of the glass in our DFT code, 6 runs (99 atoms): 160 to 822 s each on 16 vCPUs (Intel Xeon).", "levels of the glass in our DFT code, once with HSE06 and twice with dielectric-dependent PBE0, 6 runs (99 atoms): 350 to 639 s each on 16 vCPUs (Intel Xeon).", "melt and quench of the insulator on the channel with PET-MAD, 10 runs (284 atoms): 993 to 1,616 s each on 16 vCPUs (AMD EPYC, Intel Xeon).", "r²SCAN relaxation of the stack in our DFT code, 10 runs (374 atoms): 540 to 2,486 s each on 16 vCPUs (Intel Xeon)."]}